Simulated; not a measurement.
{"formula": "Y3Te4", "space_group": "Pbam", "property": "electric field gradients and quadrupole couplings", "method": {"name": "r²SCAN+rVV10", "program": "dft", "known_error": "In our tests on 74 crystals, 83 quadrupole couplings of various elements lay typically 10% from the measured ones, and within 25% four times in five, though small ones can be far off."}, "notes": ["The gradients are for atoms at rest. Vzz is the tensor's principal value of largest size. A site's number counts its element's sites in the structure's order.", "Spin–orbit coupling is left out, which can move the gradients at and beside Te. In our tests it moved some heavy elements' by next to nothing, and Bi's in Bi₂Se₃ by over half."], "caution": "Some of these results are doubtful; see the notes after them.", "structure": {"cell": {"a": 7.231, "b": 14.933, "c": 4.339}, "sites": [["Y", "2a", 0, 0, 0], ["Y", "4h", 0.0122, 0.2495, 0.5], ["Te", "4g", 0.2376, 0.6638, 0], ["Te", "4h", 0.2415, 0.916, 0.5]], "relaxed_in": "r²SCAN+rVV10", "starting_structure": "a calculated one from the Open Quantum Materials Database"}, "values": {"sites": {"Y1": {"Vzz_1e21_V_per_m2": 3.06, "asymmetry": 0.51}, "Y2": {"Vzz_1e21_V_per_m2": -5.0, "asymmetry": 0.31}, "Te1": {"Vzz_1e21_V_per_m2": -5.64, "asymmetry": 0.04, "Vzz_axis": "at 53° to its shortest bond (to Y)"}, "Te2": {"Vzz_1e21_V_per_m2": -4.27, "asymmetry": 0.48, "Vzz_axis": "along c"}}}, "ground_state": {"method": "r²SCAN+rVV10", "program": "dft", "energy_above_hull_meV_per_atom": 25, "magnetic_order": "none"}, "notes_on_the_results": {"notes": ["By Löwdin's projections, Te1's p orbital along the axis of Vzz holds 1.57 electrons, and the two across it 1.53 each on average; Te2's p orbital along the axis of Vzz holds 1.57 electrons, and the two across it 1.54 each on average. These counts move charge from anions to cations, so they compare only between sites with like neighbours, and to about 0.03 electron. In our tests an imbalance of under 0.2 electron followed the gradient poorly.", "At Y1 and Y2, a coarser mesh of k-points may change the gradient by up to a quarter, or by 0.04 × 10²¹ V/m² where it is small.", "The remaining notes are on the crystal's structure and ground state.", "The crystal lies 25 meV per atom above another structure of this formula, one built by analogy with a form of Y₃Te₂Se₂, in space group C2/m."]}, "run_times": {"this_property": ["r²SCAN+rVV10 single point with electric field gradients, 2 runs (14 atoms): 18 s (216 k-points) and 33 s (396 k-points) on 16 vCPUs (Intel Xeon).", "r²SCAN+rVV10 single point (14 atoms, 216 k-points): 20 s on 16 vCPUs (AMD EPYC).", "Together these used 19 vCPU-minutes."]}}